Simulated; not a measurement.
{"formula": "SrMnAl11", "space_group": "C2/m", "property": "Bader charges", "method": {"name": "r²SCAN, with Bader's analysis of the density", "program": "our DFT code", "known_error": "In our tests on over 100 crystals, our DFT code's and VASP's mean charges of an element differed by 0.01 e in the median, and by about 0.3 e at most, in perchlorates, where our DFT code's match a calculation with all the electrons."}, "notes": ["Sites are numbered by element in the order of the structure's list, and are given only where an element's atoms differ by 0.05 e or more.", "A Bader charge is not an oxidation state: in a salt it's usually smaller, and in an alloy it also counts how the atoms share the space.", "Our own script averages the atoms' charges, and gives any maximum of the density on a bond between two like atoms of a non-metal or metalloid to those atoms.", "Electrons between the atoms, as in an electride, count as an atom's unless the density has a maximum there.", "The remaining notes are on the crystal's structure and ground state.", "r²SCAN can give a metal moments that are too large, or that the real one lacks, and can choose the wrong order."], "values": {"mean_charges_e": {"Sr": 1.27, "Mn": -0.98, "Al": -0.03}, "charges_of_unlike_sites_e": {"Al1": 0.01, "Al2": -0.18, "Al3": -0.15, "Al4": 0.17}, "mean_basin_volumes_Å3": {"Sr": 18.1, "Mn": 18.7, "Al": 17.3}}, "structure": {"cell": {"a": 5.235, "b": 12.893, "c": 7.193, "beta": 110.56}, "sites": [["Sr", "2a", 0, 0, 0], ["Mn", "2d", 0, 0.5, 0.5], ["Al", "2c", 0, 0, 0.5], ["Al", "4e", 0.25, 0.25, 0], ["Al", "8j", 0.1108, 0.3873, 0.2361], ["Al", "8j", 0.1884, 0.1746, 0.3606]], "relaxed_in": "r²SCAN", "starting_structure": "a calculated one from the Alexandria database"}, "ground_state": {"method": "r²SCAN", "program": "our DFT code", "energy_above_hull_meV_per_atom": 41, "magnetic_order": "antiferromagnetic"}, "run_times": {"this_property": ["Our DFT code, r²SCAN single point with Bader charges (26 atoms, 210 k-points, spin-polarised): 62 s on 16 vCPUs (AMD EPYC)."]}}